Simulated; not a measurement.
{"formula": "MgCdTeSe", "space_group": "R3m", "property": "point defect", "of": {"defect": "Se vacancy"}, "method": {"name": "HSE06 supercell at one k-point, with the atoms held where r²SCAN+rVV10 left them after a search in PBEsol, and corrected for its size", "program": "VASP 6.6.1, with our DFT code for the band gap and the permittivities, and pydefect 0.10.1 for the correction", "known_error": "Seven anion vacancies' levels were 0.5 eV from measured ones on average."}, "notes": ["Charges from +2 to −2 were calculated, in a supercell of 48 atoms whose images lie 11.7 Å apart. There, at one mean-value k-point, away from Γ, VASP relaxed 13 defect structures with PBEsol, and then, with r²SCAN+rVV10, the best at each charge that the defect held. A relaxation stops, often at its first step in the second functional, once it is predicted to gain under 4 meV more in the first or 8 meV in the second, and that gain is counted. One that runs out of steps may have up to 50 meV left. The size correction (after Kumagai and Oba) uses a static permittivity of 8.5.", "Only the nearest neighbours are listed, so longer bonds may be left out.", "The remaining notes are on the crystal's structure and ground state.", "The gap in r²SCAN+rVV10 is typically 20 to 30% too narrow, by our tests.", "With spin–orbit coupling a gap in r²SCAN+rVV10 is usually too narrow, so it needn't be nearer the real one than the gap without."], "caution": "Some of these results are doubtful; see the notes after them.", "structure": {"cell": {"a": 4.409, "c": 21.656}, "sites": [["Mg", "3a", 0, 0, 0], ["Cd", "3a", 0, 0, 0.4864], ["Te", "3a", 0, 0, 0.8709], ["Se", "3a", 0, 0, 0.364]], "relaxed_in": "r²SCAN+rVV10", "starting_structure": "a calculated one from the Alexandria database"}, "values": {"host_band_gap_eV": 1.83, "stable_charges": [2, 0], "further_charges_may_be_stable": true, "transition_levels": [{"charges": "+2/0", "above_valence_band_eV": 0.74, "below_conduction_band_eV": 1.09}]}, "ground_state": {"method": "r²SCAN+rVV10", "program": "our DFT code", "energy_above_hull_meV_per_atom": 72, "magnetic_order": "none"}, "notes_on_the_results": {"notes": ["VASP then ran HSE06 on three of the defect's structures and on the perfect cell, with the atoms held. Those are the states that were stable in r²SCAN or might become so, and the hybrid hasn't tested any other charge. The valence-band top is the perfect cell's highest level, moved by r²SCAN's step from its k-point to the true top, and the gap of 1.8 eV is HSE06's by our DFT code. These values leave out spin–orbit coupling, which narrows the ground state's gap by 0.26 eV.", "As the Fermi level rises through the gap, the defect's charge goes from +2 to 0. (+2/0) lies 0.74 eV above the valence-band top and 1.09 eV below the conduction-band bottom. It takes more than one electron at once, and there the charge +1 lies at most 0.74 eV higher (which is what a free hole adds to the charge of 0), so the size of any negative U isn't known. No negative state was found to be stable in the gap (though the crossing (0/−1) lies only 0.18 eV inside the conduction band).", "Counting from the valence-band top, the study from r²SCAN+rVV10's energies, in the same gap, has (+2/0) at 0.52 eV.", "At a charge of +2, its 3 nearest Mg (at first 2.63 Å away) move about 0.9 Å outwards, and its nearest Cd (at first 2.65 Å away) moves about 0.8 Å outwards. At a charge of 0, one Cd atom nearby moves 1.1 Å towards the site, and then has 3 Te at 3.02 Å and 3 Mg at 3.37 to 3.41 Å.", "The study in r²SCAN has these doubts, which the hybrid hasn't tested. With the Fermi level at the conduction-band bottom, Te on Se's site and a distant vacancy of Te together cost 0.9 eV less, so there this vacancy may turn into such a pair."]}, "run_times": {"this_property": ["Our DFT code, r²SCAN single point, 2 runs (4 atoms): 7 s (108 k-points) and 10 s (338 k-points) on 4 vCPUs (AMD EPYC).", "Our DFT code, r²SCAN single point with band energies, 2 runs (4 atoms, 108 k-points): 6 s (bands at 3 k-points) and 11 s (bands at 68 k-points) on 4 vCPUs (AMD EPYC).", "Our DFT code, HSE06 single point (4 atoms, 108 k-points): 18 s on 16 vCPUs (AMD EPYC).", "Our DFT code, r²SCAN single point with band energies (4 atoms, 196 k-points, bands at 4 k-points): 11 s on 4 vCPUs (Intel Xeon Platinum 8124M).", "Our DFT code, r²SCAN DFPT Γ-point phonons, permittivity and Born charges with their ground state (4 atoms, 108 k-points, 256-point k-mesh for the density and further k-points of its own for the field's response): 78 s on 4 vCPUs (Intel Xeon 6975P-C).", "pydefect, finite-size charge corrections, 15 runs: 2 to 3 s each on 4 vCPUs, summing to 35 s.", "Its runs, timed or not, include those on the perfect crystal, and the semilocal search for the defect's structures."]}}